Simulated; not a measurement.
{"material": "amorphous Zr₇₀La₁₆Si₁₄ oxide", "nominal_atomic_percent": {"La": 5.48, "O": 65.75, "Si": 4.79, "Zr": 23.97}, "how_its_cells_were_made": "The learned potential PET-MAD-S 1.6 cooled 6 melts of about 101 atoms (starting temperature 3600 to 4100 K) at 78 to 90 K/ps, with its pressure corrected to DFT's, to 45% of their starting temperature, and then to 300 K in a few ps. VASP, in r²SCAN+rVV10 without spin, then relaxed each glass's atoms and volume at 0 K. Springs kept the hot anions from pairing. So fast a quench leaves more disorder than a real glass has, and the composition may really crystallise or unmix.", "cell": "Number 3 of 6. One cell's values scatter about the glass's.", "atoms_in_the_cell": {"La": 4, "O": 64, "Si": 5, "Zr": 24}, "structure": {"method": "A learned potential's quench, last relaxed in r²SCAN+rVV10 by our DFT code.", "cubic_cell_side_angstrom": 10.729, "positions_angstrom": {"La": [[1.43, 0.39, 0.89], [6.81, 7.6, 8.61], [3.56, 1.93, 8.31], [3.01, 8.96, 2.92]], "O": [[6.06, 1.26, 8.51], [5.09, 9.93, 3.57], [6.49, 3.3, 10.37], [9.82, 1.09, 1.68], [3.23, 0.28, 6.75], [7.95, 9.77, 1.87], [4.27, 1.41, 10.35], [0.03, 8.35, 8.84], [8.88, 3.79, 8.98], [9.23, 4.61, 3.79], [4.25, 7.37, 4.22], [7.22, 5.9, 0.28], [0.55, 2.96, 10.42], [3.28, 4.56, 1.95], [2.63, 2.38, 1.35], [10.65, 2.12, 4.79], [8.46, 3.68, 1.32], [2.05, 6.18, 9.44], [6.51, 7.11, 2.92], [8.12, 1.65, 3.8], [1.33, 4.78, 4.44], [4.59, 2.49, 3.4], [3.88, 7.16, 1.47], [9.37, 9.16, 6.41], [9.65, 6.91, 4.62], [1.06, 2.79, 7.87], [9.81, 4.55, 6.61], [9.75, 1.28, 9.06], [1.54, 0.77, 9.36], [2.37, 8.35, 8.61], [3.45, 3.97, 9.96], [3.85, 6.92, 6.86], [5.66, 1.5, 5.59], [0.63, 3.69, 2.33], [2.18, 0.8, 3.37], [5.83, 1.19, 1.58], [2.31, 4.86, 6.85], [1.39, 7.23, 3.83], [6.04, 8.63, 0.12], [3.85, 9.9, 0.82], [4.59, 9.6, 8.94], [0.21, 0.29, 6.76], [10.53, 5.95, 8.8], [7.7, 9.8, 8.35], [2.22, 9.14, 5.42], [8.08, 5.88, 7.63], [4.77, 3.87, 7.36], [1.04, 7.11, 6.72], [4.75, 6.72, 9.39], [9.52, 7.36, 1.95], [0.68, 5.97, 1.06], [8.29, 1.21, 6.92], [5.91, 4.36, 1.85], [3.91, 4.84, 4.4], [2.55, 2.5, 5.42], [10.71, 10.1, 4.25], [1.62, 8.64, 0.69], [10.01, 9.9, 0.08], [7.76, 0.69, 10.63], [5.48, 9.12, 6.45], [6.73, 4.34, 5.06], [8.61, 7.82, 10.21], [7.34, 10.19, 4.92], [7.05, 7.14, 5.73]], "Si": [[0.48, 1.99, 9.14], [7.13, 4.37, 0.73], [8.87, 10.72, 0.93], [9.36, 5.05, 8.14], [1.07, 7.12, 8.38]], "Zr": [[3.59, 8.2, 10.39], [2.5, 3.04, 3.35], [5.07, 3.45, 5.41], [9.75, 10.02, 8.24], [4.75, 5.91, 2.71], [1.77, 4.35, 0.45], [10.54, 7.72, 0.22], [10.71, 5.86, 3.04], [0.84, 3.63, 6.06], [6.13, 0.91, 3.58], [3.72, 5.36, 8.37], [5.61, 10.64, 10.6], [9.25, 0.49, 5.23], [8.25, 5.59, 5.46], [6.55, 0.1, 6.9], [4.62, 2.81, 1.03], [7.81, 2.12, 9.13], [9.49, 2.83, 2.8], [6.16, 8.4, 4.56], [3.55, 9.04, 7.16], [1.71, 0.51, 5.34], [7.57, 7.76, 1.22], [0.11, 8.36, 5.28], [2.67, 6.28, 5.34]]}}, "density": {"method": "The volume that VASP's r²SCAN+rVV10 gave after the learned potential's quench.", "known_error": "It was 4% from the measured density (root mean square) in 45 oxide glasses and dense films.", "g_per_cm3": 5.26}, "thermal_conductivity": {"method": "Calculated by the harmonic theory of Allen and Feldman, in r²SCAN+rVV10 without spin, by our plane-wave PAW DFT code. That relaxed the cell's atoms again at its volume, to 0.003 eV/Å, and found its force constants by perturbation theory, at 500 eV and Γ. They were interpolated to 4×4×4 wavevectors, with the long-ranged forces of the Born charges. A mode's diffusivity sums its couplings to the others by the heat flux, and we gave that sum's delta function a Gaussian's standard deviation of 1.2 meV, which is four spacings of the lower half of the modes. The modes have Bose–Einstein statistics, and the structure is frozen at every temperature. Anharmonicity, the long free paths of sound waves, any electrons' heat and a film's interfaces are left out.", "known_error": "It usually reads low, and it failed its check on films. For about 55 bulk oxide glasses at room temperature, it gave a median 0.8 of the measured value, and 0.65 to 1.1 for eight in ten. About a quarter of those were measured as diffusivities, which we multiplied by our own heat capacities. For 19 oxide and nitride films the median was 0.8 too, but that range was 0.5 to 1.6, and it predicted the changes between one laboratory's films no better than assuming none. In–Zn and In–Ga–Zn oxides read 0.45 to 0.75, and no oxide of Hf or Zr could be checked. Other temperatures are nearly unchecked, and the cold values can be much lower still, as Si₃N₄'s was at 100 K.", "at_300_k_w_per_m_k": 0.928, "along_x_y_and_z_at_300_k_w_per_m_k": [0.941, 0.967, 0.876], "by_temperature_w_per_m_k": {"100 K": 0.465, "150 K": 0.648, "200 K": 0.777, "250 K": 0.866, "300 K": 0.928, "400 K": 1.0, "500 K": 1.05, "600 K": 1.07}}, "dielectric_response": {"method": "Perturbation theory in r²SCAN+rVV10 by our DFT code, on a shifted 2×2×2 mesh, with the ions' part from the harmonic modes at Γ. One soft mode can dominate that part in a cell.", "known_error": "These weren't themselves checked against measurements. In 356 oxide cells both constants were a median 2% above those of a method in VASP, whose static constant erred by about 25% against measured oxides. That one was 1.6 to 1.8 times too high for five of nine films with much La or Zr, and only 0.4 to 0.6 of the four highest measured constants, those of Nb₂O₅, SrTa₂O₆, LaLuO₃ and a bismuth borate.", "electronic_dielectric_constant": 4.34, "static_dielectric_constant": 21.9, "mean_born_charges_e": {"La": 4.33, "O": -2.48, "Si": 3.67, "Zr": 5.13}}, "run_times": ["r²SCAN+rVV10 relaxation, perturbation theory with a field and Allen–Feldman sums in our DFT code (97 atoms): 533 s on 16 vCPUs (AMD EPYC)."]}